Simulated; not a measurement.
{"formula": "Rb2PoBr6", "space_group": "I4/m", "property": "band gap", "method": {"name": "HSE06, without phonons or spin–orbit coupling, but for the values that name the coupling", "program": "dft", "known_error": "We have no test against measurement on compounds of Po or At, and in our tests on 56 of Tl, Pb or Bi, HSE06 without spin–orbit coupling missed the measured gap by 0.5 eV on average, and was usually too wide."}, "notes": ["The change that spin–orbit coupling makes to the gap is from HSE06 made self-consistent with it.", "In our tests on 16 gaps under 4 eV, HSE06 with the coupling was 0.2 eV narrower than measured on average, and it can be 1 eV narrower in an ionic crystal.", "Coordinates of k are in the reciprocal axes of the conventional cell.", "The remaining notes are on the crystal's structure and ground state.", "Nearly all the compounds of Po from which the hull is built are copies of like elements' compounds, so a missing competing phase is likelier than usual."], "values": {"band_gap_eV": 3.26, "gap_type": "indirect", "valence_top_at": "zone-boundary point k = (0.5, 0.5, 0.5)", "conduction_bottom_at": "zone-boundary point k = (0.5, 0, 0.5)", "least_direct_gap_eV": 3.55, "least_direct_gap_at": "zone-boundary point k = (0.5, 0, 0.5)", "band_gap_with_spin_orbit_eV": 2.34, "least_direct_gap_with_spin_orbit_eV": 2.71}, "structure": {"cell": {"a": 7.51, "c": 11.175}, "sites": [["Rb", "4d", 0, 0.5, 0.25], ["Po", "2a", 0, 0, 0], ["Br", "4e", 0, 0, 0.2481], ["Br", "8h", 0.2118, 0.3008, 0]], "relaxed_in": "r²SCAN+rVV10", "starting_structure": "a calculated one, made by putting other elements into a structure from the Materials Project or the Crystallography Open Database, with its cell estimated from like compounds, by learned potentials and a fit to DFT's volumes"}, "ground_state": {"method": "r²SCAN+rVV10", "program": "dft", "energy_above_hull_meV_per_atom": 0, "band_gap_eV": 2.82, "band_gap_with_spin_orbit_eV": 1.96, "magnetic_order": "none"}, "run_times": {"this_property": ["HSE06 single point with band energies, 2 runs (9 atoms): 9 s (3×3×3 k-mesh, bands at 4 k-points) and 17 s (16 k-points, bands at 2 k-points) on 16 vCPUs.", "HSE06+SOC single point with band energies (9 atoms, 16 k-points, bands at 2 k-points): 2.6 min on 16 vCPUs (Intel Xeon).", "Together these used 49 vCPU-minutes."]}}